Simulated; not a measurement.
{"formula": "La4PdAgAu2", "space_group": "R-3m", "property": "Bader charges", "method": {"name": "r²SCAN, with Bader's analysis of the density", "program": "our DFT code", "known_error": "In our tests on over 100 crystals, our DFT code's and VASP's mean charges of an element differed by 0.01 e in the median, and by about 0.3 e at most, in perchlorates, where our DFT code's match a calculation with all the electrons."}, "notes": ["Sites are numbered by element in the order of the structure's list, and are given only where an element's atoms differ by 0.05 e or more.", "A Bader charge is not an oxidation state: in a salt it's usually smaller, and in an alloy it also counts how the atoms share the space.", "Our own script averages the atoms' charges, and gives any maximum of the density on a bond between two like atoms of a non-metal or metalloid to those atoms.", "Electrons between the atoms, as in an electride, count as an atom's unless the density has a maximum there.", "The values leave out spin–orbit coupling."], "values": {"mean_charges_e": {"La": 1.41, "Pd": -1.53, "Ag": -1.01, "Au": -1.56}, "charges_of_unlike_sites_e": {"La1": 1.45, "La2": 1.38}, "mean_basin_volumes_Å3": {"La": 23.1, "Pd": 28.8, "Ag": 27.8, "Au": 31.4}}, "structure": {"cell": {"a": 5.316, "c": 25.978}, "sites": [["La", "6c", 0, 0, 0.12], ["La", "6c", 0, 0, 0.3699], ["Pd", "3a", 0, 0, 0], ["Ag", "3b", 0, 0, 0.5], ["Au", "6c", 0, 0, 0.243]], "relaxed_in": "r²SCAN", "starting_structure": "a calculated one from the Alexandria database"}, "ground_state": {"method": "r²SCAN", "program": "our DFT code", "energy_above_hull_meV_per_atom": 54, "magnetic_order": "none"}, "run_times": {"this_property": ["Our DFT code, r²SCAN single point with Bader charges (8 atoms, 500 k-points): 22 s on 4 vCPUs (AMD EPYC)."]}}